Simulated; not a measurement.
{"formula": "FrCuH4", "space_group": "C2/m", "property": "refractive index and optical absorption", "method": {"name": "r²SCAN by independent particles, moved to HSE06's gap, without excitons, local fields, phonons or spin–orbit coupling", "program": "dft", "known_error": "In our tests on 54 crystals with direct gaps over 1.2 eV, it missed the refractive index measured below the gap by 3% on average, while Abbe numbers were about a quarter too high, and absorption near the edge was often only half the measured."}, "notes": ["The onsets share the error of HSE06's gap. In our tests on 80 compounds of Cu or Ag, HSE06 missed the measured gap by 0.35 eV on average, and was usually too narrow.", "Coordinates of k are in the reciprocal axes of the conventional cell.", "The remaining notes are on the crystal's structure and ground state.", "Nearly all the compounds of Fr from which the hull is built are copies of like elements' compounds, so a missing competing phase is likelier than usual.", "The gap in r²SCAN is typically 20 to 30% too narrow, by our tests."], "structure": {"cell": {"a": 10.442, "b": 6.847, "c": 6.577, "beta": 100.4}, "sites": [["Fr", "4i", 0.2299, 0, 0.2331], ["Cu", "4i", 0.4102, 0, 0.8698], ["H", "4g", 0, 0.3179, 0], ["H", "4i", 0.2832, 0, 0.7105], ["H", "8j", 0.0124, 0.2878, 0.4496]], "relaxed_in": "r²SCAN", "starting_structure": "a guess, made by putting other elements into another crystal's structure, with its cell estimated from like compounds, by learned potentials and a fit to DFT's volumes"}, "values": {"refractive_index_at_long_wavelengths": 1.76, "electronic_permittivity": 3.1, "refractive_index_at_589_nm": 1.83, "refractive_index_at_589_nm_by_polarisation": {"along b": 1.82, "at 3° from a": 1.82, "nearly perpendicular to the ab plane": 1.86}, "birefringence_at_long_wavelengths": 0.043, "birefringence_at_589_nm": 0.04, "abbe_number": 12, "onset_of_direct_absorption_at_1_per_μm_eV": 2.85, "onset_above_band_gap_eV": 0.13, "onset_of_direct_absorption_at_10_per_μm_eV": 4.27, "direct_absorption_at_589_nm_per_μm": 0, "efficiency_of_an_ideal_solar_cell_0.5_μm_thick_by_direct_absorption_percent": 5.6}, "ground_state": {"method": "r²SCAN", "program": "dft", "energy_above_hull_meV_per_atom": 12, "magnetic_order": "none"}, "notes_on_the_results": {"notes": ["Every transition is moved up by 0.87 eV, which makes the least direct gap 2.81 eV, as in HSE06. The band gap in HSE06 is 2.72 eV, and without phonons nothing is absorbed between the two.", "The transition across r²SCAN's least direct gap, at a point near k = (0.48, 0, 0.06), is weak: its Kane energy 2|p|²/m is 0.18 eV, as a mean over polarisations. No transition at that point up to 3.0 eV higher has a mean Kane energy of 1 eV.", "Some polarisation reaches 1 per μm at 2.81 eV, and at 3.95 eV all of them do, a spread of 1.14 eV. The first polarisation lies along b and the last at 7° from c, 90° apart.", "Up to 10 eV, the mean ε₂, smoothed by 0.1 eV, has peaks of 3.9 at 4.6 eV, 2.7 at 5.4 eV, 1.9 at 7.8 eV and 2.2 at 8.8 eV.", "Sunlight (AM1.5G) offers 3.8 mA/cm² above the band gap of 2.72 eV, of which a film 500 nm thick on a mirror, with no reflection at its front, absorbs 2.5 by direct transitions. With only the radiative loss of a perfect absorber with that gap, a film's efficiency would be 5.6%."]}, "run_times": {"this_property": ["HSE06 single point with band energies (12 atoms, 48 k-points, bands at 6 k-points): 12 s on 16 vCPUs (AMD EPYC).", "r²SCAN single point with independent-particle optics, 2 runs (12 atoms, 84 k-points): 17 s (1 k-point for the optics, 20 empty bands) and 7.7 min (46 empty bands, k·p interpolation between the k-points) on 4 vCPUs (Intel Xeon).", "Together these used 35 vCPU-minutes."]}}